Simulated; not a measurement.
{"formula": "YPd2In", "space_group": "Fm-3m", "property": "surface energy and work function", "of": {"face": "(1 1 1)", "terminations": ["In, with Pd at 0.97 Å beneath it as cut", "Pd, with Y at 0.97 Å beneath it as cut"]}, "method": {"name": "r²SCAN on a slab", "program": "dft", "known_error": "In our r²SCAN tests, work functions were 0.2 eV too low on average and up to 0.7 (37 faces of 16 crystals), and five elements' mean surface energies within 21% of measurement; compounds' are untested."}, "notes": ["The surface stress is rough: in our test on one face of a metal, it went from 0.8 to 1.9 N/m with the mesh and the thickness.", "The cut breaks 20.3 Pd–In (2.92 Å), 15.2 Pd–Pd (3.38 Å), 15.2 Y–In (3.38 Å) and 10.1 Y–Pd (2.92 Å) bonds per nm², for the two new faces together.", "The slab's two sides differ, so its energy and stress are their means, and any pair of numbers is in the order of the terminations.", "The slab is bare and stoichiometric. A learned potential (PET-OMat) chose its cut and starting positions, from which r²SCAN relaxed it, with its middle held. A reconstruction may have been missed, and no other thickness was tried.", "The remaining notes are on the crystal's structure and ground state.", "A real form can lie above another if it is made at high pressure or temperature. DFT can also misrank two forms, as r²SCAN puts rutile above anatase, and hcp Co above bcc."], "structure": {"cell": {"a": 6.751}, "sites": [["Y", "4a", 0, 0, 0], ["Pd", "8c", 0.25, 0.25, 0.25], ["In", "4b", 0.5, 0.5, 0.5]], "relaxed_in": "r²SCAN", "starting_structure": "a calculated one from the Materials Project", "slab": {"atoms": 16, "thickness_A": 15.6, "surface_cell": {"a": 4.77, "b": 4.77, "gamma": 120.0}}}, "values": {"mean_surface_energy_J_per_m2": 1.37, "work_function_eV": [4.24, 3.83], "mean_tensile_surface_stress_averaged_over_directions_N_per_m": 0.6, "outer_atoms_move_out_from_slab_middle_A": [{"In": -0.14}, {"Pd": -0.31}]}, "ground_state": {"method": "r²SCAN", "program": "dft", "energy_above_hull_meV_per_atom": 10, "magnetic_order": "none"}, "notes_on_the_results": {"notes": ["Another cut of this face gives 1.34 J/m².", "The remaining notes are on the crystal's structure and ground state.", "The crystal lies 10 meV per atom above another structure of this formula, one built by analogy in space group P6_3/mmc."]}, "run_times": {"this_property": ["The learned potential PET-OMat, first guess at the structure, which DFT may not use (4 atoms): 8 s on 4 vCPUs (AMD EPYC).", "The learned potential PET-OMat, screening and relaxations of candidate slabs, 3 runs (at most 112 atoms): from 38 s (1 face) to 86 s (8 faces) on 16 vCPUs (AMD EPYC), summing to 2.8 min.", "r²SCAN relaxation in a fixed cell, 5 runs (cell with vacuum): from 29 s (16 atoms, 64 k-points, 4 steps) to 97 s (40 atoms, 32 k-points, 5 steps) on 16 vCPUs (Intel Xeon), summing to 4.0 min.", "r²SCAN single point, 7 runs: from 15 s (16 atoms, 144 k-points, cell with vacuum) to 68 s (40 atoms, 72 k-points, cell with vacuum) on 16 vCPUs, summing to 4.8 min.", "r²SCAN single point, 3 runs (4 atoms): from 38 s (2,448 k-points) to 69 s (2,688 k-points) on 4 vCPUs (Intel Xeon), summing to 2.5 min.", "Together these used 3.3 vCPU-hours.", "These runs were for 5 cuts of its faces together."]}}